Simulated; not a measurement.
{"series": "Core levels after a step on hydroxylated α-Al₂O₃(0001), with 15.3 bridging OH per nm²: AlMe₂Cl monomer loses one Me after another, the first as it arrives from the gas", "what_changes": "the number of ligands already lost", "about": "These values are gathered from the members' own records, and the series may have further members that aren't given here. A pair of members is compared in the methods that have both. The methods disagree on it if two put it in opposite orders, each by more than any stated margin, and it's otherwise too close to tell if one is within that margin. Signs are counted likewise. A percentage is null where the mean size is within the margin. Agreement between methods doesn't show that they're right.", "quantities": [{"quantity": "Al 2p3/2 binding energy from the clean face's vacuum level, in eV", "methods_and_checks": ["Plane-wave PAW DFT in VASP 6.6.1, as the difference of total energies with and without a core hole, corrected on a surface for the hole's periodic images. Each functional takes the same structure, which r²SCAN+rVV10 in our DFT code relaxed, mostly from a learned potential's proposal. Each element's binding energies are tied to one measured line, so the functionals' agreement on their size shows little, and it's their changes between members that test them. The runs have a frozen core, and on our test molecules r²SCAN's 2p shifts of Al, Si, P and S were on average 6 to 7% larger than all-electron PySCF's, by up to 0.6 eV, and some metals' were off by as large a share or more. A small shift whose initial- and final-state parts nearly cancel can be off by a larger one. A member with unlike atoms of an element gives the sort that its note names. Unless the quantity names an element, that atom can be of another element from one member to the next, as the one that binds comes first. Outside metals each face has its own zero, its vacuum level, so a change of binding energy between faces includes that of their potentials, and spectra wouldn't show it as it stands. Members can differ in their site and coverage, and their own records have the known errors."], "members": [{"member": "0", "note": "2p3/2 of Al in CH3AlCl, bonded to C and Cl, and to 3 O of the surface; its sort is unchecked against measurements", "r²SCAN": 77.8, "HSE06": 77.73, "PBEsol": 77.62}, {"member": "1", "note": "2p3/2 of Al in AlCl, bonded to Cl, and to 3 O of the surface; its sort is unchecked against measurements", "r²SCAN": 78.04, "HSE06": 77.98, "PBEsol": 77.86}], "agreement": {"margin": 0.1, "all methods": {"on_each_member's_sign": {"agree": 2, "disagree": 0}, "on_each_pair's_order": {"agree": 1, "disagree": 0}}, "HSE06 against r²SCAN": {"on_each_member's_sign": {"agree": 2, "disagree": 0}, "on_each_pair's_order": {"agree": 1, "disagree": 0}, "mean_difference": -0.065, "mean_absolute_difference_as_percent_of_the_mean_size": 0.1, "mean_absolute_difference_in_changes_between_members_as_percent_of_their_mean_size": 4.2}, "PBEsol against r²SCAN": {"on_each_member's_sign": {"agree": 2, "disagree": 0}, "on_each_pair's_order": {"agree": 1, "disagree": 0}, "mean_difference": -0.18, "mean_absolute_difference_as_percent_of_the_mean_size": 0.2, "mean_absolute_difference_in_changes_between_members_as_percent_of_their_mean_size": 0.0}}}, {"quantity": "Cl 2p3/2 binding energy from the clean face's vacuum level, in eV", "methods_and_checks": ["Plane-wave PAW DFT in VASP 6.6.1, as the difference of total energies with and without a core hole, corrected on a surface for the hole's periodic images. Each functional takes the same structure, which r²SCAN+rVV10 in our DFT code relaxed, mostly from a learned potential's proposal. Each element's binding energies are tied to one measured line, so the functionals' agreement on their size shows little, and it's their changes between members that test them. The runs have a frozen core, and on our test molecules r²SCAN's 2p shifts of Al, Si, P and S were on average 6 to 7% larger than all-electron PySCF's, by up to 0.6 eV, and some metals' were off by as large a share or more. A small shift whose initial- and final-state parts nearly cancel can be off by a larger one. A member with unlike atoms of an element gives the sort that its note names. Unless the quantity names an element, that atom can be of another element from one member to the next, as the one that binds comes first. Outside metals each face has its own zero, its vacuum level, so a change of binding energy between faces includes that of their potentials, and spectra wouldn't show it as it stands. Members can differ in their site and coverage, and their own records have the known errors."], "members": [{"member": "0", "note": "2p3/2 of Cl in CH3AlCl, bonded to Al; its sort is unchecked against measurements", "r²SCAN": 202.02, "HSE06": 201.96, "PBEsol": 202.11}, {"member": "1", "note": "2p3/2 of Cl in AlCl, bonded to Al; its sort is unchecked against measurements", "r²SCAN": 203.22, "HSE06": 203.2, "PBEsol": 203.23}], "agreement": {"margin": 0.1, "all methods": {"on_each_member's_sign": {"agree": 2, "disagree": 0}, "on_each_pair's_order": {"agree": 1, "disagree": 0}}, "HSE06 against r²SCAN": {"on_each_member's_sign": {"agree": 2, "disagree": 0}, "on_each_pair's_order": {"agree": 1, "disagree": 0}, "mean_difference": -0.04, "mean_absolute_difference_as_percent_of_the_mean_size": 0.0, "mean_absolute_difference_in_changes_between_members_as_percent_of_their_mean_size": 3.3}, "PBEsol against r²SCAN": {"on_each_member's_sign": {"agree": 2, "disagree": 0}, "on_each_pair's_order": {"agree": 1, "disagree": 0}, "mean_difference": 0.05, "mean_absolute_difference_as_percent_of_the_mean_size": 0.0, "mean_absolute_difference_in_changes_between_members_as_percent_of_their_mean_size": 6.7}}}, {"quantity": "shift from the substrate's own line, of a surface atom that the species has changed, in eV", "methods_and_checks": ["Plane-wave PAW DFT in VASP 6.6.1, as the difference of total energies with and without a core hole, corrected on a surface for the hole's periodic images. Each functional takes the same structure, which r²SCAN+rVV10 in our DFT code relaxed, mostly from a learned potential's proposal. Each element's binding energies are tied to one measured line, so the functionals' agreement on their size shows little, and it's their changes between members that test them. The runs have a frozen core, and on our test molecules r²SCAN's 2p shifts of Al, Si, P and S were on average 6 to 7% larger than all-electron PySCF's, by up to 0.6 eV, and some metals' were off by as large a share or more. A small shift whose initial- and final-state parts nearly cancel can be off by a larger one. A member with unlike atoms of an element gives the sort that its note names. Unless the quantity names an element, that atom can be of another element from one member to the next, as the one that binds comes first. Outside metals each face has its own zero, its vacuum level, so a change of binding energy between faces includes that of their potentials, and spectra wouldn't show it as it stands. Members can differ in their site and coverage, and their own records have the known errors."], "members": [{"member": "0", "note": "1s of surface O bonded to 2 Al, and to Al of the species; its sort is unchecked against measurements", "r²SCAN": -0.23, "HSE06": -0.23, "PBEsol": -0.23}, {"member": "1", "note": "1s of surface O bonded to 2 Al, and to Al of the species; its sort is unchecked against measurements", "r²SCAN": -0.01, "HSE06": -0.01, "PBEsol": -0.02}], "agreement": {"margin": 0.1, "all methods": {"on_each_member's_sign": {"agree": 1, "disagree": 0, "too_close_to_tell": 1}, "on_each_pair's_order": {"agree": 1, "disagree": 0}}, "HSE06 against r²SCAN": {"on_each_member's_sign": {"agree": 1, "disagree": 0, "too_close_to_tell": 1}, "on_each_pair's_order": {"agree": 1, "disagree": 0}, "mean_difference": 0.0, "mean_absolute_difference_as_percent_of_the_mean_size": 0.0, "mean_absolute_difference_in_changes_between_members_as_percent_of_their_mean_size": 0.0}, "PBEsol against r²SCAN": {"on_each_member's_sign": {"agree": 1, "disagree": 0, "too_close_to_tell": 1}, "on_each_pair's_order": {"agree": 1, "disagree": 0}, "mean_difference": -0.005, "mean_absolute_difference_as_percent_of_the_mean_size": 4.2, "mean_absolute_difference_in_changes_between_members_as_percent_of_their_mean_size": 4.5}}}]}